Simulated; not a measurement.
{"formula": "K2Ge(IO3)6", "space_group": "R-3", "property": "point defect", "of": {"defect": "Cl on O's site", "site": ["O", "18f", 0.0532, 0.5716, 0.3611]}, "method": {"name": "r²SCAN supercell at one k-point, searched from several starting structures in PBEsol, corrected for its size, and set against HSE06's band edges", "program": "VASP 6.6.1, with our DFT code for the band edges and the permittivity, and pydefect 0.10.1 for the correction"}, "notes": ["The remaining notes are on the crystal's structure and ground state.", "The gap in r²SCAN is typically 20 to 30% too narrow, by our tests."], "caution": "Some of these results are doubtful; see the notes after them.", "values": {"host_band_gap_eV": 4.53, "stable_charges": [1, -1], "further_charges_may_be_stable": true, "transition_levels": [{"charges": "+1/-1", "above_valence_band_eV": 2.88, "below_conduction_band_eV": 1.65}], "formation_energy_with_fermi_level_at_valence_band_top_eV": {"+1": 0.29, "0": 3.2, "-1": 6.05}, "formation_energy_with_fermi_level_in_mid_gap_eV": 2.55, "growth_for_these_energies": {"chemical_potentials_from_elements_at_0_K_eV": {"Cl": -1.2, "O": 0.0}, "in_equilibrium_with": ["Cl₂ gas at 1000 K and 1 bar", "solid GeO₂ from the Materials Project", "solid KIO₃ from the Materials Project"]}, "capture_of_a_carrier": {"charge_before": -1, "captures": "hole", "zero_phonon_line_eV": 2.86, "relaxation_energy_eV": 1.03, "mean_phonon_energy_meV": 42, "huang_rhys_factor": 24.5, "classical_barrier_to_nonradiative_capture_eV": 0.81, "emission_peak_if_radiative_eV": 1.83, "emission_width_at_300_K_eV": 0.6}}, "structure": {"cell": {"a": 11.167, "c": 11.394}, "sites": [["K", "6c", 0, 0, 0.3244], ["Ge", "3a", 0, 0, 0], ["I", "18f", 0.0208, 0.4104, 0.7742], ["O", "18f", 0.0532, 0.5716, 0.3611], ["O", "18f", 0.0641, 0.5362, 0.1205], ["O", "18f", 0.0794, 0.1556, 0.1013]], "relaxed_in": "r²SCAN", "starting_structure": "a measured one from the Crystallography Open Database"}, "ground_state": {"method": "r²SCAN", "program": "our DFT code", "energy_above_hull_meV_per_atom": 0, "magnetic_order": "none"}, "notes_on_the_results": {"notes": ["Charges from +1 to −3 were calculated, in a supercell of 54 atoms whose images lie 10.0 Å apart. There, at one mean-value k-point, away from Γ, VASP relaxed 19 defect structures with PBEsol, and then, with r²SCAN, the best at each charge that the defect held. A relaxation stops, often at its first step in the second functional, once it is predicted to gain under 4 meV more in the first or 8 meV in the second, and that gain is counted. One that runs out of steps may have up to 50 meV left. The size correction (after Kumagai and Oba) uses a static permittivity of 11.4 to 13.1 by axis. Of three sites it is on the one that is lowest at a charge of +1, by 0.20 and 0.43 eV in PBEsol. Its other charges were started only there, and on another site its levels may differ.", "Aligned by the mean electrostatic potential, HSE06's valence-band top lies 0.61 eV below r²SCAN's, and its conduction-band bottom 0.28 eV above r²SCAN's, whose gap is 3.64 eV with the supercell's settings. These values leave out spin–orbit coupling, which narrows the ground state's gap by 0.05 eV. Unless it is said below, a deep level stays put while those edges move, so its depth changes by that edge's shift.", "The level (+1/−1) takes more than one electron at once, but there the charge 0 lies 0.03 eV higher, so near that a negative U isn't shown.", "At a charge of +1, it has 3 I at 2.51 to 2.98 Å, 1 K at 2.95 Å and 3 O at 3.01 to 3.03 Å, where O had 3 I at 1.81 to 3.00 Å, 3 O at 2.72 to 2.85 Å and 1 K at 2.76 Å, and lies 0.3 Å off the site. At a charge of −1, it has 3 I at 2.67 to 2.88 Å, 1 K at 2.90 Å and 5 O at 2.91 to 3.19 Å, where O had 2 I at 1.81 to 2.75 Å, 3 O at 2.72 to 3.16 Å and 1 K at 2.76 Å, and lies 0.7 Å off the site, and one O atom has moved 0.9 Å towards the defect's site. At a charge of −3, it has 3 I at 2.80 to 2.94 Å, 1 K at 2.89 Å and 9 O at 2.96 to 3.37 Å, where O had 3 I at 1.81 to 3.00 Å, 7 O at 2.72 to 3.48 Å and 1 K at 2.76 Å, and one I atom has moved 0.9 Å away from the defect's site.", "By these energies the crystal can't form from I₂ and O₂ at 1000 K and 1 bar (−1.06 eV for I and −1.10 eV for O), so the growth that needs the least of those gases is taken, whether or not it is the best.", "At a charge of −1 the defect can capture a hole from the valence-band top, which frees 2.86 eV. The atoms then move, by 4.5 amu^½ Å in mass-weighted distance, and give 1.03 eV to phonons, so the emission peaks at 1.83 eV. Of that relaxation, 0.32 eV is the correction for the cell's size, mostly for the ions' polarisation beyond it. The motion and its forces are only those within the cell. By the forces that set off that motion, the phonons' mean energy is 42 meV, and so the Huang–Rhys factor is 25. That makes the band 0.49 eV wide at half its height in the cold, and 0.60 eV at 300 K. The two states' parabolas cross 0.81 eV up, which is the classical barrier to capture without light. Any error in HSE06's gap passes into these energies. This capture is at the level (0/−1), 2.86 eV above the valence-band top and 1.67 eV below the conduction-band bottom. That isn't among the levels above, since the state at a charge of 0 misses being stable by 0.03 eV where it comes nearest. In that state, with one unpaired electron and 68% of the atoms' spin on one I and one Cl, it has 3 I at 2.69 to 2.87 Å, 1 K at 2.88 Å and 6 O at 2.92 to 3.25 Å, where O had 3 I at 1.81 to 3.00 Å, 4 O at 2.72 to 3.16 Å and 1 K at 2.76 Å, and lies 0.5 Å off the site. Stiff modes rule the phonons' mean energy, so the Huang–Rhys factor is a lower bound. The hole is taken from its band's edge, though by this method it first traps itself in this crystal, by 0.50 eV, which would lower the zero-phonon line by as much. In our tests in GaN, this method's emission peaks were 0.15 to 0.9 eV too low.", "At a charge of −3 at least one starting structure didn't settle, or rearranged the whole cell, and is left out.", "At a charge of −3, but for the move of the conduction-band bottom to HSE06's, electrons are bound hardly more deeply than in the perfect crystal, if at all, and may lie on the host. So that charge isn't counted. Whether a charge more negative than −1 is stable isn't known, since that turns on an energy that this method can't give.", "These numbers aren't settled, and are only for information. With the Fermi level at the valence-band top, the formation energy came out at 9.77 eV at a charge of −2 and 12.92 eV at −3. Counted from the valence-band top, the runs put the level (−1/−3) at 3.44 eV.", "Only the nearest neighbours are listed, so longer bonds may be left out. HSE06 often makes so wide a gap too narrow, by a few tenths of an eV or, in the widest, by over 2 eV, so levels may lie further from one edge or both than is given, and one just inside the true gap may be missed. The edges' error also passes into the formation energies of charged states, and of those with a shallow or localised carrier."], "on_the_method": {"known_error": "Twenty donors' levels were 0.15 eV from measured ones on average, but the seven deeper than 0.1 eV were 0.4 off and the worst 1.4; formation energies were 0.5 eV off for Schottky and Frenkel pairs, nearly all in halides, and a like calculation of neutral oxygen vacancies was 0.8 eV off."}}, "run_times": {"this_property": ["Our DFT code, HSE06 single point with band energies (27 atoms, 3×3×3 k-mesh, bands at 2 k-points): 2.0 min on 16 vCPUs (Intel Xeon).", "Our DFT code, r²SCAN single point with band energies (27 atoms, 54 k-points, bands at 4 k-points): 11 s on 16 vCPUs (Intel Xeon).", "Our DFT code, r²SCAN DFPT Γ-point phonons, permittivity and Born charges with their ground state (27 atoms, 3×3×3 k-mesh, further k-points of its own for the field's response): 81 s on 16 vCPUs (Intel Xeon).", "pydefect, finite-size charge corrections, 21 runs: 1 to 3 s each on 4 vCPUs, summing to 40 s.", "Its runs, timed or not, include those on the perfect crystal, and any on an element, but not those behind its hull of competing phases."]}}